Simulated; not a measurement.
{"formula": "SrF", "space_group": "Fddd", "property": "electric field gradients and quadrupole couplings", "method": {"name": "r²SCAN", "program": "dft", "known_error": "In our tests on 74 crystals, 83 quadrupole couplings of various elements lay typically 10% from the measured ones, and within 25% four times in five, though small ones can be far off."}, "notes": ["The gradients are for atoms at rest. Vzz is the tensor's principal value of largest size. A coupling is the size of eQVzz/h, for the isotope's tabulated quadrupole moment Q (Stone, IAEA, INDC(NDS)-0833, 2021)."], "caution": "Some of these results are doubtful; see the notes after them.", "values": {"sites": {"Sr": {"Vzz_1e21_V_per_m2": 6.55, "asymmetry": 0.19, "Vzz_axis": "at 67° to its shortest bond (to F)", "isotope": "87Sr", "quadrupole_coupling_size_MHz": 48.3, "highest_NQR_line_MHz": 8.02}, "F": {"Vzz_1e21_V_per_m2": -0.22, "asymmetry": 0.97}}}, "structure": {"origin_choice": 2, "cell": {"a": 8.126, "b": 8.962, "c": 11.636}, "sites": [["Sr", "16f", 0.125, 0.3508, 0.125], ["F", "16g", 0.125, 0.125, 0.2513]], "relaxed_in": "r²SCAN", "starting_structure": "a calculated one from the Alexandria database"}, "ground_state": {"method": "r²SCAN", "program": "dft", "energy_above_hull_meV_per_atom": 83, "magnetic_order": "none"}, "notes_on_the_results": {"notes": ["At F, a coarser mesh of k-points may change the gradient by up to a quarter, or by 0.04 × 10²¹ V/m² where it is small.", "Where the asymmetry is near 1, Vzz's sign and axis say little."]}, "run_times": {"this_property": ["r²SCAN single point with electric field gradients, 2 runs (8 atoms): 4 s (972 k-points) and 14 s (2,025 k-points) on 16 vCPUs."]}}